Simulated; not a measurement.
{"title": "A matched pair for the selective deposition of Mo: Mo(NMe₂)₄, with aniline as the inhibitor, on W(110) and on Si₃N₄", "precursor": "Mo(NMe₂)₄ [tetrakis(dimethylamido)molybdenum]", "inhibitor": "aniline", "co-reactant": "H₂ [hydrogen]", "series": ["Selective deposition: each precursor, after aniline, on two surfaces. The first is bare W(110), and the second is amorphous Si₃N₄ with 4.3 NH₂ and 4.3 NH per nm²", "Selective deposition: Mo(NMe₂)₄ [tetrakis(dimethylamido)molybdenum], after each inhibitor, on two surfaces. The first is bare W(110), and the second is amorphous Si₃N₄ with 4.3 NH₂ and 4.3 NH per nm²"], "method": "Plane-wave PAW DFT, on periodic slabs. Learned potentials quenched any glass and proposed the poses and paths, and r²SCAN+rVV10 refined the lowest, so it gives the structures, bond lengths and charges. The other functionals' energies are single points on those structures, with hybrids only where the slab has a gap. A lower pose or path may exist, and only a few sorts of first reaction were searched. On a layer those were up to three sorts at what is left of the surface, and one attack on the inhibitor.", "known_errors": "Such calculations failed our test of whether they predict a measured selectivity. A kinetic rule, which we fixed beforehand, turned their energies into a call of growth on one surface, on the other, or with no selectivity. It was right for 22 of 50 published cases (44%), where always saying “no selectivity” is right for 25. Of the 25 selective cases it got 6 and had 3 backwards, and it called 9 of the other 25 selective. Where all the functionals agreed it was right for 19 of 38. On 24 further cases it got 11, as does that same guess. This tests the slabs, the energies and that rule together, and says nothing of any one energy's accuracy. The simpler comparisons of rates that are given here weren't tested themselves, and neither they nor the methods' agreement should be read as a forecast of whether or where a film grows. Each surface is one small, ideal patch, which is taken to stay as it is. A rate is that of the most reactive site that was found, however scarce, so a face with few such sites can seem as reactive as one with many. Steps, grain boundaries, dirt, later reactions, the precursor's decomposition in the gas and the growth of nuclei are left out, so a ratio of first steps' rates isn't a film's selectivity. This method's transition states missed our check against measurements: r²SCAN+rVV10 put 18 of 19, mostly of small molecules on silicon and metals, lower against the gas than experiments do, and was off by 0.38 eV on average (76% of their mean size, or 3.7 decades in a rate at 250 °C), and rev-vdW-DF2 by 0.30 eV (59%). A second check judged r²SCAN+rVV10's mean errors by pass marks that we fixed beforehand. Its measurements are mostly of small molecules, and its desorptions mostly of weakly bound ones, near 200 K. The 55 free-energy barriers to desorption from metals were 22% off, mostly too high, which passes, but is no better than guessing one value for all (rev-vdW-DF2 was 30% off, mostly too low, and misses). Without Au and Ag r²SCAN+rVV10's error is 32%, which would miss. The 31 on bare oxides and graphite were 18% off, which passes (rev-vdW-DF2 was 29% off, and misses). The 20 prefactors of desorption were 1.5 decades off, mostly too high, which only just passes, but is no better than guessing one value for all. The 16 free-energy barriers to a first reaction on metals were 26% off, mostly too low, which misses (rev-vdW-DF2 was 26% off, mostly too low, and misses). The 14 free-energy barriers to a layer's decomposition on metals were 51% off, mostly too high, which misses, and is no better than guessing one value for all (rev-vdW-DF2 was 50% off, and misses). The worst was four times too high, in a perfect layer that left its fragments no free site, and 3 more layers gave no value. The 10 chances that a precursor reacts at a collision were 4.2 decades off, too high in 8, which misses, and is no better than guessing one value for all (rev-vdW-DF2 was 4.0 decades off, too high in 8, and misses). About half of those references are our estimates from the dose that saturates a face, whereas the calculation is for its best site. The 12 chances that H₂ or CH₄ reacts at a collision with a metal were 1.6 decades off, too high in 12, which passes (rev-vdW-DF2 was 1.0 decades off, too high in 10, and passes). The 43 full layers' densities were 27% off, which misses. On metals the outcome was right for 42 of 43 molecules that react on heating, and 18 of 27 that leave whole, which misses. Another 5 of its slowest cases hadn't ended. No rate was checked for a precursor of Mo, Ru or Hf, on a native oxide, or for any precursor on a layer. The Si₃N₄ slab isn't in its lowest form. The values here count from the slab as it was prepared, unless they say otherwise.", "definitions": "Energies are electronic ones, in eV, with no zero-point term. A binding energy, a top and a reaction energy count from the surface and the molecule apart, and are negative where they lie lower. A reaction's top is its highest saddle, or what stands in for one, and its products may lie higher still. Its barrier is that top above the whole molecule's bound state, as it's given. No barrier was searched between that state and the gas or a path's start, so the desorption barrier is taken as the binding's size. A reaction's values are those of the site where its path was followed, and its product may lie lower at another. A table of the fastest reaction's rates takes each method's own fastest at each temperature. But on a layer each reaction's way in from the gas was followed too, and gives the top where it's the harder step. A layer's loss counts from the intact layer, with any co-reactant apart. It's that of one of the better-held molecules, so a weaker one may go sooner, and the last ones later. A method that has no value for it is given r²SCAN+rVV10's in the fates. Those and the uptakes are a freshly dosed layer's, before any co-reactant. A star marks what is bound to the surface, and ·H a molecule or ligand that has taken up a hydrogen.", "rates": {"about": "Rates are by transition-state theory, from each named method's energies on r²SCAN+rVV10's structures, with a value for each temperature. The spread is the range of the methods' logarithms. rev-vdW-DF2 and optB88-vdW are close kin, so their agreement shows little. Gases are ideal, with their translation, rigid rotation, symmetry number and spin. Calculated vibrations are r²SCAN+rVV10's harmonic ones, of the whole molecule and of the surface's light atoms that it engages. A small imaginary one counts as real, and any under 50 cm⁻¹ is raised to that. Estimated vibrations come from a rule of ours, which turns a gas's rigid motions into soft vibrations and is fitted to calculated ones, so their prefactors are only typical ones. On 919 calculated states, most of them outside that fit, it misses the free energy's thermal part by 12% on average (about 13-fold in a rate at 280 °C), and by far more with bulky ligands, so it's shifted to match a like calculated state where there is one. For a bulky precursor that is bonded or reacting on an insulator's layer, that shift instead comes from fits of ours to how tightly its structure is held, made on about 4,000 calculated states. With each face left out in turn, they miss those states' thermal part by 5% on average (about threefold in a rate at 250 °C). They're less sure in the most crowded states, and at a top that is no saddle. On a conductor's layer the same fits are used, and are less sure, since they were made on insulators. They're corrected there by half of their mean miss on the clean face, for that precursor or else for others. Every site is taken to cover 0.2 nm², to match the calculated one, to ignore its neighbours and to trap each molecule that strikes it while it's empty. Desorption follows from that by detailed balance. “At once” marks a constant over kT/h, about 10¹³ s⁻¹, where this theory fails and no spread is given. A reaction's rate is how fast an unreacted site is converted for good, if that were its only reaction. A product can fall back until its by-product leaves, or until a further step uses it up, which is assumed to take a second. Only the time that a site spends unreacted is counted, so a rate can exceed that step's. A layer's group that leaves as a molecule counts as lost only once it's in the gas. An H atom that splits off an arriving molecule on a metal is assumed not to return. The rate includes the wait for a molecule, so it can't exceed the collisions, and methods that all reach that limit may still differ on the barrier. Tunnelling, other conformers and a weakly bound molecule's free gliding are left out, so the spread isn't the whole error. These are single steps on an ideal face, and not rates of growth.", "celsius": [150, 250, 350], "pressures_Pa": {"precursor": 10, "inhibitor": 100, "co-reactant": 100}}, "surfaces": {"W(110)": {"is": "bare W(110)", "work_function_eV": {"r²SCAN+rVV10": 4.99}}, "Si₃N₄": {"is": "amorphous Si₃N₄ with 4.3 NH₂ and 4.3 NH per nm²", "note": "This is one patch of 1.2 nm² of one glass, whose sites differ from each other and from other patches'. Its top has tetrahedra that share an edge, which may be unusually reactive.", "its_form_here": "These are the values of another form of the surface, 0.02 eV below the prepared one in r²SCAN+rVV10, to which it relaxed once a molecule was taken off.", "slab's_band_edges_from_the_vacuum_eV": {"r²SCAN+rVV10": {"highest_filled": -4.76, "lowest_empty": -0.85}, "HSE06-D3(BJ)": {"highest_filled": -5.39, "lowest_empty": -0.79}}}}, "precursor_on_the_clean_surfaces": {"W(110)": {"cell": "1.13 nm², 64 atoms before the gas, 3×3 k-points and 510 eV", "doubts": ["Some of these results are doubtful; see the notes after them."], "whole_molecule": {"held_by": "4 bonds between its Mo and the face's W and 3 bonds between its N and the face's W", "shortest_distances_Å": {"its Mo to the face's W": 2.62, "its N to the face's W": 2.16}, "its_most_stretched_bond": "Mo–N, by 22%", "bader_charge_of_the_bound_molecule_e": -1.05, "binding_energy_eV": {"r²SCAN+rVV10": -4.86, "rev-vdW-DF2": -4.29, "optB88-vdW": -4.21, "spread": "0.65 eV (13%)"}, "vibrations": "calculated", "desorption": {"log10_prefactor_per_second_at_250_C": 23.0, "log10_rate_constant_per_second": {"r²SCAN+rVV10": [-34.2, -23.3, -15.9], "rev-vdW-DF2": [-27.4, -17.8, -11.2], "optB88-vdW": [-26.4, -16.9, -10.6], "spread": [7.8, 6.4, 5.3]}}}, "fastest_reaction_by_r²SCAN+rVV10_at_250_C": {"equation": "Mo(NMe₂)₄ → C₈H₂₃MoN₄* + H*, by C–H scission", "sort": "scission of one of its C–H bonds", "lengths_at_its_top_Å": {"C–H, parting": 1.44}, "bader_charge_of_the_gas's_atoms_at_its_end_e": -1.88, "barrier_eV": {"r²SCAN+rVV10": 0.47, "rev-vdW-DF2": 0.47, "optB88-vdW": 0.56, "spread": "0.09 eV (19%)"}, "top_eV": {"r²SCAN+rVV10": -4.39, "rev-vdW-DF2": -3.82, "optB88-vdW": -3.64, "spread": "0.75 eV (17%)"}, "reaction_energy_eV": {"r²SCAN+rVV10": -6.15, "rev-vdW-DF2": -5.38, "optB88-vdW": -5.16, "spread": "0.99 eV (16%)"}, "vibrations": "calculated and estimated", "log10_prefactor_per_second_at_250_C": 13.0}, "log10_rate_of_the_fastest_reaction_per_site_per_second": {"r²SCAN+rVV10": [4.2, 4.1, 4.1], "rev-vdW-DF2": [4.2, 4.1, 4.1], "optB88-vdW": [4.2, 4.1, 4.1], "spread": [0.0, 0.0, 0.0]}, "other_reactions": [{"equation": "Mo(NMe₂)₄ → Mo(NMe₂)₃* + NMe₂*", "doubts": ["Some of these results are doubtful; see the notes after them."], "r²SCAN+rVV10": {"reaction_energy_eV": -5.64}, "notes_on_the_results": {"doubts": ["One of its bonds parts where no saddle was located, so its saddle is that of another stage."]}}], "notes_on_the_results": {"doubts": ["The bound molecule has a bond far longer than in the gas (Mo–N, by 22%), so it's only loosely called whole.", "The search for poses also met a reacted state (Mo(NMe₂)₄ → MoC₈H₂₂N₄* + H* + H*) at about -6.9 eV in r²SCAN+rVV10, below the bound molecule and every product on the surface that is given. No path to it is given, so the molecule may be held more firmly than these values and rates suggest."]}}, "Si₃N₄": {"cell": "1.16 nm², 105 atoms before the gas, 1×1 k-points and 510 eV", "doubts": ["Some of these results are doubtful; see the notes after them."], "whole_molecule": {"held_by": "no bond or hydrogen bond, going by distances", "shortest_distances_Å": {"its H to the face's H": 2.0}, "bader_charge_of_the_bound_molecule_e": -0.01, "binding_energy_eV": {"r²SCAN+rVV10": -0.83, "rev-vdW-DF2": -0.71, "optB88-vdW": -1.03, "HSE06-D3(BJ)": -0.99, "ωB97M-V": -0.95, "spread": "0.32 eV (39%)"}, "vibrations": "calculated", "desorption": {"log10_prefactor_per_second_at_250_C": 18.6, "log10_rate_constant_per_second": {"r²SCAN+rVV10": [9.9, 11.6, 12.7], "rev-vdW-DF2": [11.4, 12.8, "at once"], "optB88-vdW": [7.5, 9.7, 11.1], "HSE06-D3(BJ)": [8.0, 10.1, 11.4], "ωB97M-V": [8.5, 10.4, 11.7], "spread": [3.9, 3.1, null]}}}, "fastest_reaction_by_r²SCAN+rVV10_at_250_C": {"equation": "N–H* + Mo(NMe₂)₄ → N–Mo(NMe₂)₃* + HNMe₂", "doubts": ["Some of these results are doubtful; see the notes after them."], "sort": "exchange of its NMe₂ with the face's N–H", "lengths_at_its_top_Å": {"N–H, parting": 1.35, "H–N, forming": 1.24, "Mo–N, forming": 2.47}, "barrier_eV": {"r²SCAN+rVV10": 0.71, "rev-vdW-DF2": 0.74, "optB88-vdW": 0.75, "HSE06-D3(BJ)": 0.79, "ωB97M-V": 0.79, "spread": "0.08 eV (11%)"}, "top_eV": {"r²SCAN+rVV10": -0.12, "rev-vdW-DF2": 0.03, "optB88-vdW": -0.28, "HSE06-D3(BJ)": -0.2, "ωB97M-V": -0.16, "spread": "0.31 eV (258%)"}, "reaction_energy_with_the_by_product_in_the_gas_eV": {"r²SCAN+rVV10": -0.39, "rev-vdW-DF2": -0.31, "optB88-vdW": -0.54, "HSE06-D3(BJ)": -0.61, "ωB97M-V": -0.53, "spread": "0.30 eV (77%)"}, "desorption_barrier_of_the_by_product_eV": {"r²SCAN+rVV10": 0.31, "rev-vdW-DF2": -0.13, "optB88-vdW": 0.04, "HSE06-D3(BJ)": 0.13, "ωB97M-V": 0.17, "spread": "0.44 eV (142%)"}, "vibrations": "calculated", "log10_prefactor_per_second_at_250_C": 11.9, "notes_on_the_results": {"doubts": ["The total spin changes on its way, and that crossing wasn't calculated."]}}, "log10_rate_of_the_fastest_reaction_per_site_per_second": {"r²SCAN+rVV10": [-1.3, -1.6, -1.8], "rev-vdW-DF2": [-3.1, -3.0, -3.0], "optB88-vdW": [0.6, -0.1, -0.5], "HSE06-D3(BJ)": [-0.4, -0.9, -1.1], "ωB97M-V": [-0.8, -1.2, -1.4], "spread": [3.7, 2.9, 2.5]}, "other_reactions": [{"equation": "Mo(NMe₂)₄ → MoC₈H₂₄N₄*, with new covalent bonds, with further changes of bonds", "r²SCAN+rVV10": {"reaction_energy_eV": -1.34}, "notes_on_the_results": {"doubts": ["Bonds other than its own changed too, and the energies include that."]}}], "notes_on_the_results": {"doubts": ["D3's coefficients for Mo switch near these structures, by a step of about 0.11 eV for each such atom, so HSE06-D3(BJ)'s values are less sure."]}}}, "inhibitor_on_the_clean_surfaces": {"W(110)": {"cell": "1.13 nm², 64 atoms before the gas, 3×3 k-points and 510 eV", "whole_molecule": {"held_by": "10 bonds between its C and the face's W and 1 bond between its N and the face's W", "shortest_distances_Å": {"its C to the face's W": 2.19, "its N to the face's W": 2.28}, "its_most_stretched_bond": "C–C, by 6%", "bader_charge_of_the_bound_molecule_e": -1.12, "binding_energy_eV": {"r²SCAN+rVV10": -3.68, "rev-vdW-DF2": -3.2, "optB88-vdW": -2.91, "spread": "0.77 eV (21%)"}, "vibrations": "calculated", "desorption": {"log10_prefactor_per_second_at_250_C": 19.5, "log10_rate_constant_per_second": {"r²SCAN+rVV10": [-24.6, -16.1, -10.4], "rev-vdW-DF2": [-18.8, -11.5, -6.5], "optB88-vdW": [-15.3, -8.7, -4.2], "spread": [9.3, 7.4, 6.2]}}}, "fastest_reaction_by_r²SCAN+rVV10_at_250_C": {"equation": "aniline → NHPh* + H*, by N–H scission", "doubts": ["Some of these results are doubtful; see the notes after them."], "sort": "scission of its N–H bond", "lengths_at_its_top_Å": {"N–H, parting": 1.38}, "bader_charge_of_the_gas's_atoms_at_its_end_e": -1.82, "barrier_eV": {"r²SCAN+rVV10": 0.92, "rev-vdW-DF2": 0.89, "optB88-vdW": 0.91, "spread": "0.03 eV (3%)"}, "top_eV": {"r²SCAN+rVV10": -2.77, "rev-vdW-DF2": -2.31, "optB88-vdW": -2.0, "spread": "0.77 eV (28%)"}, "vibrations": "calculated", "log10_prefactor_per_second_at_250_C": 13.5, "notes_on_the_results": {"doubts": ["By r²SCAN+rVV10 at 250 °C its H could return within a second, so its rate holds only if that H is carried off.", "Its reaction energy is that of a lower form of the product, to which no way was calculated."]}}, "log10_rate_of_the_fastest_reaction_per_site_per_second": {"r²SCAN+rVV10": [4.4, 5.3, 5.3], "rev-vdW-DF2": [4.8, 5.3, 5.3], "optB88-vdW": [4.5, 5.3, 5.3], "spread": [0.4, 0.0, 0.0]}, "other_reactions": [{"equation": "aniline → C₆H₆N* + H*, by C–H scission"}]}, "Si₃N₄": {"cell": "1.16 nm², 105 atoms before the gas, 1×1 k-points and 510 eV", "whole_molecule": {"held_by": "1 hydrogen bond between its H and the face's N", "shortest_distances_Å": {"its H to the face's N": 2.11}, "bader_charge_of_the_bound_molecule_e": -0.02, "binding_energy_eV": {"r²SCAN+rVV10": -0.89, "rev-vdW-DF2": -0.82, "optB88-vdW": -0.97, "HSE06-D3(BJ)": -0.98, "ωB97M-V": -0.91, "spread": "0.16 eV (18%)"}, "vibrations": "calculated", "desorption": {"log10_prefactor_per_second_at_250_C": 17.1, "log10_rate_constant_per_second": {"r²SCAN+rVV10": [7.8, 9.6, 10.8], "rev-vdW-DF2": [8.7, 10.3, 11.4], "optB88-vdW": [6.8, 8.8, 10.1], "HSE06-D3(BJ)": [6.8, 8.8, 10.1], "ωB97M-V": [7.6, 9.4, 10.7], "spread": [1.9, 1.5, 1.3]}}}, "fastest_reaction_by_r²SCAN+rVV10_at_250_C": {"equation": "aniline → NHPh* + H*, by N–H scission, opening one of the face's Si–N bonds", "sort": "scission of its N–H bond", "lengths_at_its_top_Å": {"N–H, parting": 1.36, "N–Si, parting": 1.89, "H–N, forming": 1.26, "N–Si, forming": 2.05}, "bader_charge_of_the_gas's_atoms_at_its_end_e": -0.46, "barrier_eV": {"r²SCAN+rVV10": 1.58, "rev-vdW-DF2": 1.53, "optB88-vdW": 1.59, "HSE06-D3(BJ)": 1.59, "ωB97M-V": 1.71, "spread": "0.18 eV (11%)"}, "top_eV": {"r²SCAN+rVV10": 0.69, "rev-vdW-DF2": 0.71, "optB88-vdW": 0.62, "HSE06-D3(BJ)": 0.61, "ωB97M-V": 0.8, "spread": "0.19 eV (28%)"}, "vibrations": "calculated", "log10_prefactor_per_second_at_250_C": 11.9}, "log10_rate_of_the_fastest_reaction_per_site_per_second": {"r²SCAN+rVV10": [-8.0, -6.9, -7.6], "rev-vdW-DF2": [-8.3, -7.6, -8.0], "optB88-vdW": [-7.1, -6.1, -6.9], "HSE06-D3(BJ)": [-7.1, -6.0, -6.8], "ωB97M-V": [-9.3, -7.6, -7.5], "spread": [2.2, 1.6, 1.2]}, "other_reactions": [{"equation": "NH₂* + aniline → NHPh* + NH₃", "r²SCAN+rVV10": {"reaction_energy_with_the_by_product_in_the_gas_eV": -0.27}}]}}, "inhibitor_layers": {"W(110)": {"form": "a layer of C₆H₆N from aniline, held by N–W and C–W bonds (aniline → C₆H₆N* + ½ H₂)", "molecules_in_the_cell": 4, "molecules_per_nm2": 2.7, "height_Å": 3.5, "bonds_to_the_face": {"N–W": {"for_each_molecule": 2.0, "mean_Å": 2.21}, "C–W": {"for_each_molecule": 6.0, "mean_Å": 2.4}}, "share_of_the_face_hidden_from_above": 0.9, "widest_opening_from_above_Å": 1.9, "widest_opening_with_one_missing_Å": 4.2, "energy_of_adding_the_first_eV": {"r²SCAN+rVV10": -3.16, "rev-vdW-DF2": -2.84, "optB88-vdW": -2.62, "spread": "0.54 eV (17%)"}, "loss_by_H₂": {"equation": "C₆H₆N* + H₂ → aniline + H*", "doubts": ["Some of these results are doubtful; see the notes after them."], "note": "In r²SCAN+rVV10 its top is crossed far faster than this, and the rate is set by the escape of what leaves.", "reaction_energy_with_the_by_product_in_the_gas_eV": {"rev-vdW-DF2": 1.9, "optB88-vdW": 1.74}, "vibrations": "calculated", "notes_on_the_results": {"doubts": ["Its path passes through a minimum at -1.43 eV in r²SCAN+rVV10, and its rate includes the wait there, with another state's vibrations standing in for that minimum's.", "The layer is crowded, in that its weakest molecule gains 1.6 eV less than a lone one in r²SCAN+rVV10. Any one molecule's loss can relieve that, so a fast loss may only thin the layer."]}}}, "Si₃N₄": {"no_layer": "No layer was built, since by r²SCAN+rVV10 the whole molecule leaves within a second even at 100 °C, and no reaction that was found would leave a lasting product within an hour at 1 kPa and up to 400 °C."}}, "precursor_on_a_full_layer": {"W(110)": {"cell": "1.48 nm², with 136 atoms in the slab and its layer, 2×2 k-points and a cutoff of 510 eV", "whole_molecule": {"held_by": "no bond or hydrogen bond, going by distances", "shortest_distances_Å": {"its H to an inhibitor's H": 1.89}, "height_of_its_Mo_above_the_undisturbed_layer's_highest_heavy_atom_Å": 1.5, "bader_charge_of_the_bound_molecule_e": 0.17, "binding_energy_eV": {"r²SCAN+rVV10": -0.81, "rev-vdW-DF2": -0.71, "optB88-vdW": -0.99, "spread": "0.28 eV (35%)"}, "vibrations": "estimated", "desorption": {"log10_prefactor_per_second_at_250_C": 18.6, "log10_rate_constant_per_second": {"r²SCAN+rVV10": [10.3, 11.9, 13.0], "rev-vdW-DF2": [11.5, 12.9, "at once"], "optB88-vdW": [8.1, 10.2, 11.5], "spread": [3.4, 2.7, null]}}}, "fastest_reaction_by_r²SCAN+rVV10_at_250_C": {"equation": "Mo(NMe₂)₄ → C₈H₂₃MoN₄* + H*, by C–H scission", "doubts": ["Some of these results are doubtful; see the notes after them."], "sort": "scission of one of its C–H bonds", "lengths_at_its_top_Å": {"C–H, parting": 1.73}, "barrier_eV": {"r²SCAN+rVV10": 1.01, "rev-vdW-DF2": 1.06, "optB88-vdW": 1.07, "spread": "0.06 eV (6%)"}, "top_eV": {"r²SCAN+rVV10": 0.2, "rev-vdW-DF2": 0.35, "optB88-vdW": 0.07, "spread": "0.28 eV (140%)"}, "reaction_energy_eV": {"r²SCAN+rVV10": -0.43, "rev-vdW-DF2": -0.13, "optB88-vdW": -0.38, "spread": "0.30 eV (70%)"}, "vibrations": "estimated", "log10_prefactor_per_second_at_250_C": 12.3, "notes_on_the_results": {"doubts": ["By r²SCAN+rVV10 at 250 °C its H could return within a second, so its rate holds only if that H is carried off.", "The search moved inhibitors by up to 1.8 Å across the face, and the energies include that. No barrier to those moves was calculated, so the layer may block more than this shows."]}}, "log10_rate_of_the_fastest_reaction_per_site_per_second": {"r²SCAN+rVV10": [-4.0, -3.7, -3.5], "rev-vdW-DF2": [-5.8, -5.1, -4.7], "optB88-vdW": [-2.5, -2.5, -2.5], "spread": [3.3, 2.6, 2.2]}, "other_reactions": [{"equation": "[C₆H₅N]H* + Mo(NMe₂)₄ → [C₆H₅N]Mo(NMe₂)₃* + HNMe₂, where the inhibitor's group is in square brackets", "r²SCAN+rVV10": {"top_eV": 0.53, "reaction_energy_with_the_by_product_in_the_gas_eV": -0.56}}]}}, "precursor_on_a_layer_with_one_molecule_missing": {"W(110)": {"cell": "1.48 nm², with 123 atoms in the slab and its layer, 2×2 k-points and a cutoff of 510 eV", "whole_molecule": {"held_by": "no bond or hydrogen bond, going by distances", "shortest_distances_Å": {"its H to the face's W": 3.22}, "height_of_its_Mo_above_the_undisturbed_layer's_highest_heavy_atom_Å": 3.5, "bader_charge_of_the_bound_molecule_e": 0.12, "binding_energy_eV": {"r²SCAN+rVV10": -0.94, "rev-vdW-DF2": -0.83, "optB88-vdW": -1.07, "spread": "0.24 eV (26%)"}, "vibrations": "estimated", "desorption": {"log10_prefactor_per_second_at_250_C": 18.6, "log10_rate_constant_per_second": {"r²SCAN+rVV10": [8.7, 10.6, 11.9], "rev-vdW-DF2": [10.1, 11.7, 12.8], "optB88-vdW": [7.2, 9.4, 10.9], "spread": [2.9, 2.3, 1.9]}}}, "fastest_reaction_by_r²SCAN+rVV10_at_250_C": {"equation": "Mo(NMe₂)₄ → C₈H₂₃MoN₄* + H*, by C–H scission", "doubts": ["Some of these results are doubtful; see the notes after them."], "sort": "scission of one of its C–H bonds", "lengths_at_its_top_Å": {"C–H, parting": 1.51}, "barrier_eV": {"r²SCAN+rVV10": 0.58, "rev-vdW-DF2": 0.64, "optB88-vdW": 0.72, "spread": "0.14 eV (24%)"}, "top_eV": {"r²SCAN+rVV10": -0.37, "rev-vdW-DF2": -0.19, "optB88-vdW": -0.35, "spread": "0.18 eV (49%)"}, "reaction_energy_eV": {"r²SCAN+rVV10": -1.7, "rev-vdW-DF2": -1.38, "optB88-vdW": -1.5, "spread": "0.32 eV (19%)"}, "vibrations": "estimated", "log10_prefactor_per_second_at_250_C": 13.3, "notes_on_the_results": {"doubts": ["Its saddle wasn't followed down to the reactants and the products."]}}, "log10_rate_of_the_fastest_reaction_per_site_per_second": {"r²SCAN+rVV10": [3.6, 2.7, 2.1], "rev-vdW-DF2": [1.6, 1.0, 0.6], "optB88-vdW": [3.4, 2.5, 1.9], "spread": [2.0, 1.7, 1.5]}, "other_reactions": [{"equation": "Mo(NMe₂)₄ → Mo(NMe₂)₃* + NMe₂*", "doubts": ["Its way in between the inhibitors wasn't followed all the way from the gas, and may have a higher point."], "r²SCAN+rVV10": {"reaction_energy_eV": -0.76}, "notes_on_the_results": {"doubts": ["At 250 °C its product mostly falls back."]}}, {"equation": "[C₆H₅N]H* + Mo(NMe₂)₄ → [C₆H₅N]Mo(NMe₂)₃* + HNMe₂, where the inhibitor's group is in square brackets", "r²SCAN+rVV10": {"top_eV": 0.06, "reaction_energy_with_the_by_product_in_the_gas_eV": -0.79}}]}}, "comparison": {"about": "These are calculated steps on ideal slabs, and no forecast of whether or where a film grows, even where the methods agree. A rule that we built on such steps called 22 of 50 published cases of selective deposition rightly (44%), where always saying “no selectivity” gets 25. What follows comes from the same states as the rates above. The precursor's uptake is how often an empty site gains it for at least a second. Where the bound molecule stays that long, every collision is assumed to count, less any that a calculated saddle before that state turns back. Otherwise it's the collisions times the chance of its likeliest reaction that leaves its central atom there. It has a range where a product can fall back or carry that atom off, or where the whole molecule, if it ignored its neighbours, would fill most sites but leaves within a second, as the further step that uses that state up takes a second or no time. Where r²SCAN+rVV10 has a by-product leave within that second, its calculated exit is the further step, and gives no range. By our own criterion the inhibitor stays where a lone molecule takes the layer's form within 100 s at 100 Pa, and then can't return to the gas within a second. A form that loses an H to a metal, or an acidic one to a bare metallic nitride's N or a metal's adsorbed O (whose hop to the metal is assumed), stays instead unless it's over 0.2 eV uphill in free energy, with that H adsorbed or gone as H₂ at 0.1 Pa, and always where we lack the H's energy. The layer is then taken to be complete, unless heat removes one of its molecules, or takes one over the top of a scission on a metal (other than a β hydrogen's), within a second, which may only thin it, and the precursor then has no rate. Nor has it where a form that wouldn't last crosses such a top, or loses one of two fragments other than H, sooner than it returns to the gas. Otherwise, where no form stays the surface is taken to be clean, though a few molecules may still break there, and where only another form does, whose layer wasn't calculated, the precursor has no rate. A layer is full by our own cut-off on what a further molecule gains, and a missing molecule's site is as it was before the inhibitor came. Further bonds, cross-links and reactions of a molecule's leftover ligands are left out, and only a few sorts of loss were searched. A form that has given off a by-product is assumed not to return, though on a hydroxylated oxide it might, by taking a neighbouring OH's proton.", "the_inhibitor's_fate": {"W(110)": {"note": "These leave out its decomposition, which has no calculated rate.", "r²SCAN+rVV10": ["stays unless it decomposes", "stays unless it decomposes", "stays unless it decomposes"], "rev-vdW-DF2": ["stays unless it decomposes", "stays unless it decomposes", "stays unless it decomposes"], "optB88-vdW": ["stays unless it decomposes", "stays unless it decomposes", "stays unless it decomposes"]}, "Si₃N₄": {"r²SCAN+rVV10": ["reacts too slowly to stay", "reacts too slowly to stay", "reacts too slowly to stay"], "rev-vdW-DF2": ["reacts too slowly to stay", "reacts too slowly to stay", "reacts too slowly to stay"], "optB88-vdW": ["reacts too slowly to stay", "reacts too slowly to stay", "reacts too slowly to stay"], "HSE06-D3(BJ)": ["reacts too slowly to stay", "reacts too slowly to stay", "reacts too slowly to stay"], "ωB97M-V": ["reacts too slowly to stay", "reacts too slowly to stay", "reacts too slowly to stay"]}}, "log10_of_the_precursor's_uptake_on_W(110)_over_that_on_Si₃N₄": {"without the inhibitor": {"r²SCAN+rVV10": [5.5, 5.7, 5.9], "rev-vdW-DF2": [7.3, 7.2, 7.1], "optB88-vdW": [3.6, 4.2, 4.6], "spread": [3.7, 3.0, 2.5]}}, "at_250_C": {"the inhibitor": "By r²SCAN+rVV10, on W(110) the inhibitor stays unless it decomposes, and on Si₃N₄ it reacts too slowly to stay. On W(110) no rate is given for the layer's loss by heat.", "without the inhibitor": "By r²SCAN+rVV10, on W(110) the precursor binds by 4.9 eV and stays, and is assumed to be taken up at every collision, which is an upper limit, as any barrier on its way in is left out. On W(110) its bound state already has a bond far longer than in the gas, and so is partly reacted. On Si₃N₄ the precursor is taken up by reacting (N–H* + Mo(NMe₂)₄ → N–Mo(NMe₂)₃* + HNMe₂), at about 10^-2 s⁻¹. Its calculated uptake is at least tenfold faster on W(110) by all 3 methods."}}, "run_times": {"about": "Measured hours of all the calculations that this pair draws on, most of which other records share. A card is a GPU.", "programs": ["dft", "dft", "PET-MAD-S 1.6.0", "simple-dftd3 1.7"], "r²SCAN+rVV10": {"core_hours": 1473.55}, "rev-vdW-DF2": {"core_hours": 144.76}, "optB88-vdW": {"core_hours": 211.2}, "HSE06-D3(BJ)": {"core_hours": 1.22, "card_hours": 0.12}, "ωB97M-V": {"core_hours": 5.68, "card_hours": 0.23}, "searches, and other runs": {"core_hours": 417.5, "card_hours": 0.24}}}